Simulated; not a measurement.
{"formula": "CeCo3B2", "space_group": "P6/mmm", "property": "surface energy and work function", "of": {"face": "(1 0 -1 1)", "termination": "half a plane of Co, with B at 0.40 Å beneath it as cut"}, "method": {"name": "r²SCAN on a slab", "program": "dft", "known_error": "In our r²SCAN tests on four faces of Fe and Ni, work functions were 0.25 to 1.0 eV too low, and Fe's mean surface energy matched measurement; other magnets' are untested."}, "notes": ["The slab was started in the crystal's magnetic order, and no other was tried at the face.", "Its f electrons can settle in other orbitals than the crystal's, which isn't checked directly. In our tests that moved a metal's surface energy by about 0.1 J/m², and made an oxide's far too high.", "The surface stress is rough: in our test on one face of a metal, it went from 0.8 to 1.9 N/m with the mesh and the thickness.", "The moments are sizes, for each element's outermost atoms, however deep those lie. Each is within a sphere whose radius is about 0.4 of its atom's shortest bond, so a change in that bond at the face changes the value by that alone.", "The cut leaves half of one plane on each side, and a face that ends in a whole plane can have very different values.", "The cut breaks 22.1 Ce–Co (2.94 to 2.95 Å), 22.1 Co–B (2.07 Å), 7.4 Ce–B (2.96 Å), 7.4 Co–Co (2.56 to 2.57 Å) and 3.7 Ce–Ce (2.90 Å) bonds per nm², for the two new faces together.", "The slab is bare and stoichiometric. A learned potential (PET-OMat) chose its cut and starting positions, from which r²SCAN relaxed it. A reconstruction may have been missed, and no other thickness was tried.", "The remaining notes are on the crystal's structure and ground state.", "r²SCAN leaves the 4f electron of trivalent Ce at the Fermi level, which can make an insulator a metal. A partly filled 4f shell has several states in r²SCAN, and a calculation can end in one that is up to 0.1 eV per atom above the lowest.", "r²SCAN can give a metal moments that are too large, or that the real one lacks, and can choose the wrong order."], "caution": "Some of these results are doubtful; see the notes after them.", "structure": {"cell": {"a": 5.124, "c": 2.897}, "sites": [["Ce", "1a", 0, 0, 0], ["Co", "3g", 0.5, 0, 0.5], ["B", "2c", "1/3", "2/3", 0]], "relaxed_in": "r²SCAN", "starting_structure": "a measured one from the Crystallography Open Database", "slab": {"atoms": 60, "thickness_A": 12.1, "surface_cell": {"a": 5.11, "b": 10.61, "gamma": 89.7}}}, "values": {"surface_energy_J_per_m2": 2.12, "work_function_eV": 3.6, "tensile_surface_stress_averaged_over_directions_N_per_m": 2.8, "outer_atoms_move_out_from_slab_middle_A": {"Co": -0.33}, "moment_within_spheres_of_topmost_atoms_μB": {"Co": 0.81, "Ce": {"least": 0.6, "greatest": 0.94}}, "their_moment_within_spheres_in_the_crystal_μB": {"Co": 0.73, "Ce": 0.54}}, "ground_state": {"method": "r²SCAN", "program": "dft", "energy_above_hull_meV_per_atom": 0, "magnetic_order": "ferrimagnetic"}, "notes_on_the_results": {"notes": ["Those differ slightly, which adds to the error of any difference between the runs, and can by itself fail a check.", "Another cut of this face gives 2.13 J/m², as the mean of its two sides.", "The remaining notes are on the crystal's structure and ground state.", "In its magnetic order, a distortion strains the crystal by up to 0.3%, which is averaged out in the structure that is given."]}, "run_times": {"this_property": ["The learned potential PET-OMat, first guess at the structure, which DFT may not use (6 atoms): 12 s on 4 vCPUs (Intel Xeon).", "The learned potential PET-OMat, screening and relaxations of candidate slabs, 3 runs (at most 96 atoms): from 52 s (1 face) to 3.5 min (11 faces) on 16 vCPUs (AMD EPYC), summing to 5.8 min.", "r²SCAN relaxation in a fixed cell, 3 runs (spin-polarised, cell with vacuum): from 4.9 min (36 atoms, 56 k-points, 6 steps) to 12 min (60 atoms, 32 k-points, 6 steps) on 16 vCPUs (Intel Xeon), summing to 24 min.", "r²SCAN single point, 8 runs (spin-polarised): from 7 s (6 atoms, 2,783 k-points) to 9.7 min (30 atoms, 110 k-points, cell with vacuum) on 16 vCPUs, summing to 28 min.", "r²SCAN relaxation in a fixed cell, 2 runs (spin-polarised, cell with vacuum): 22 min (24 atoms, 64 k-points, 6 steps) and 54 min (48 atoms, 40 k-points, 7 steps) on 16 vCPUs (Intel Xeon).", "r²SCAN single point, 2 runs (spin-polarised, cell with vacuum): 15 min (24 atoms, 121 k-points) and 33 min (48 atoms, 77 k-points) on 16 vCPUs.", "Together these used 49 vCPU-hours.", "These runs were for 5 cuts of its faces together."]}}